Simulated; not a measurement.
{"formula": "Ba3CuRu2O9", "space_group": "P2_1/m", "property": "magnetic ground state among collinear orders", "method": {"name": "r²SCAN", "program": "dft", "known_error": "On insulators without a U in our tests, it told rightly whether a magnet has a net moment or is an antiferromagnet in 124 of 135, missed measured ordered moments by 0.4 μB on average, and gave an order to 9 of 22 that really have none. Its competing phases and elements may have used one too. Put on one zero, their energies agreed within 0.13 meV per atom in nine of ten, but about one magnetic run in fifty ended in another state."}, "notes": ["The moments are spins alone, and a site's is that within a sphere whose radius is about 0.4 of its atom's shortest bond. That holds only a third to three quarters of a 4d or 5d ion's spin.", "A label such as O5 counts that element's sites, in the structure's order."], "caution": "Some of these results are doubtful; see the notes after them.", "values": {"magnetic_order": "antiferromagnetic", "kind_of_order_is_decided_in_this_method": false, "net_moment_μB_per_formula_unit": 0.0, "site_moments_μB": {"Cu": [0.61, -0.61], "Ru": [1.37, -1.37], "O5": [0.23, -0.23], "O6": [0.12, -0.12], "O4": [0.26, -0.26]}, "list_of_orders": [{"order": "spins opposed in all of the Ru–Ru pairs at 2.73 Å, half of the Cu–Ru pairs at 3.88 Å, none at 4.21 Å and all of the Cu–Cu pairs at 7.10 Å", "energy_meV_per_magnetic_atom": -40}, {"order": "the ground state's order (spins opposed in all of the Ru–Ru pairs at 2.73 Å, half of the Cu–Ru pairs at 3.88 Å, all at 4.21 Å and all of the Cu–Cu pairs at 7.10 Å)", "energy_meV_per_magnetic_atom": -40}, {"order": "spins opposed in all of the Ru–Ru pairs at 2.73 Å, half of the Cu–Ru pairs at 3.88 Å, half at 4.21 Å and none of the Cu–Cu pairs at 7.10 Å", "energy_meV_per_magnetic_atom": -39}, {"order": "spins opposed in all of the Ru–Ru pairs at 2.73 Å, all of the Cu–Ru pairs at 3.88 Å, all at 4.21 Å and all of the Cu–Cu pairs at 7.10 Å", "energy_meV_per_magnetic_atom": -19.5}, {"order": "parallel spins", "energy_meV_per_magnetic_atom": 0}, {"order": "Cu opposed to Ru (spins opposed in none of the Ru–Ru pairs at 2.73 Å, all of the Cu–Ru pairs at 3.88 Å, all at 4.21 Å and none of the Cu–Cu pairs at 7.10 Å)", "energy_meV_per_magnetic_atom": 5.2}]}, "structure": {"cell": {"a": 5.652, "b": 14.194, "c": 5.85, "beta": 118.83}, "sites": [["Ba", "2e", 0.0319, 0.25, 0.0428], ["Ba", "4f", 0.3123, 0.5917, 0.6422], ["Cu", "2a", 0, 0, 0], ["Ru", "4f", 0.3643, 0.1534, 0.709], ["O", "2e", 0.0639, 0.25, 0.5674], ["O", "2e", 0.5095, 0.25, 0.0089], ["O", "2e", 0.5131, 0.25, 0.5584], ["O", "4f", 0.2001, 0.0782, 0.8648], ["O", "4f", 0.2123, 0.0837, 0.3982], ["O", "4f", 0.2919, 0.5921, 0.1296]], "relaxed_in": "r²SCAN", "starting_structure": "a calculated one from the Materials Project"}, "ground_state": {"method": "r²SCAN", "program": "dft", "energy_above_hull_meV_per_atom": 0}, "notes_on_the_results": {"notes": ["By their coarse meshes of k-points, the list's energies can be several meV off.", "The crystal's relaxation began in space group Cmcm with 30 atoms in the primitive cell, and didn't keep that symmetry.", "The magnetic order is undecided, since the lowest states are too close to rank with confidence. One of them has a net moment of 1.0 μB per formula unit, and the values are for another. Spins are opposed in all of the Ru–Ru pairs at 2.74 Å and in all of the Cu–Ru pairs at 3.83 Å. The pairs that O bridges at over 140° are Cu–O–Ru at 3.83 Å (165°) and 4.24 Å (177°), all opposed; and Cu–O–Ru at 3.91 Å (175°), all parallel.", "This is the lowest state found from 24 collinear starts. The list's distances and energies, per Cu or Ru atom, are from rougher runs with fewer k-points, on the structure relaxed from parallel spins. With the two compared states relaxed and with the full k-points, this state lies 58 meV per Cu or Ru atom below parallel spins. The list leaves out further states, from −38 up.", "Without a U, the gap in r²SCAN of a compound with moments on an open d shell can be several times too narrow.", "The ground state leaves out spin–orbit coupling, which is strong on Ru, and can change or remove the moments, and with them the order and any gap."]}}